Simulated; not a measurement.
{"formula": "AgHgF3", "space_group": "R3c", "property": "spin–orbit splittings at the band edges", "method": {"name": "r²SCAN with spin–orbit coupling", "program": "dft", "known_error": "In our tests on 11 semiconductors with no atom heavier than tellurium, r²SCAN's split-off energies were typically 5% under the measured ones (in Carrier and Wei, arXiv:cond-mat/0403409), while its gaps are usually too narrow, and its spin splittings have had only one test against measurement (Sakano et al., arXiv:1205.3005)."}, "notes": ["The bands, and so the gap, were made self-consistent with spin–orbit coupling, with no atom moved.", "The remaining notes are on the crystal's structure and ground state.", "The ground state's two gaps alone don't show whether spin–orbit coupling has inverted the bands.", "r²SCAN puts Cu's and Ag's filled d levels too high, so such a compound's gap is typically 1 to 2 eV too narrow, and can close.", "With spin–orbit coupling a gap in r²SCAN is usually too narrow, unless the bands are inverted, so it needn't be nearer the real one than the gap without."], "caution": "Some of these results are doubtful; see the notes after them.", "values": {"r²SCAN_gap_without_the_coupling_eV": 0.33, "r²SCAN_gap_with_the_coupling_eV": 0.17, "valence_top_at": "Γ", "conduction_bottom_at": "Γ", "valence_spin_splitting_meV": 0, "valence_spin_splitting_coefficient_α_eV_Å": "under 0.05", "conduction_spin_splitting_meV": 0, "conduction_spin_splitting_coefficient_α_eV_Å": 0.06}, "structure": {"cell": {"a": 6.272, "c": 12.811}, "sites": [["Ag", "6a", 0, 0, 0], ["Hg", "6a", 0, 0, 0.2695], ["F", "18b", 0.0557, 0.3738, 0.3126]], "relaxed_in": "r²SCAN", "starting_structure": "a calculated one, made by putting other elements into a structure from the Materials Project or the Crystallography Open Database and relaxing it with the learned potential PET-OMat"}, "ground_state": {"method": "r²SCAN", "program": "dft", "energy_above_hull_meV_per_atom": 36, "magnetic_order": "none"}, "notes_on_the_results": {"notes": ["In so narrow a gap the coupling may have inverted the bands, which this calculation doesn't check.", "r²SCAN's gap with the coupling, 0.17 eV, is well under HSE06's with spin–orbit coupling, 1.48, which can make the spin splittings many times too large.", "Without the coupling, neither edge is a threefold level that lies clear of the other bands, so no split-off energy is given.", "Spins at the valence edge: the band's two branches lie within 1 meV of each other. Near Γ they have no splitting that is linear in k, or one with a coefficient under 0.05 eV Å. The fit gives about 0.026, which is too small to be resolved here.", "Spins at the conduction edge: the band's two branches lie within 1 meV of each other. Near Γ they part by 2αk, with a linear coefficient α of 0.06 eV Å across [0 0 1] and next to nothing along it. The spins circle round the point at right angles to k, in Rashba's pattern. Their component along any one axis makes up at most 50% of their squared length, with each direction of k weighted by its splitting squared. Rashba's pattern makes up 100% of the spins' squared length, with the same weights.", "The remaining notes are on the crystal's structure and ground state.", "The crystal's relaxation moved far from the starting structure."]}, "run_times": {"this_property": ["r²SCAN+SOC single point with band energies (10 atoms, 5×5×5 k-mesh, with a search for the band edges over many further k-points): 16 s on 16 vCPUs (AMD EPYC)."]}}